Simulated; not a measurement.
{"formula": "LaScPd2", "space_group": "P4/mmm", "property": "plasma frequency and Fermi velocity", "method": {"name": "r²SCAN", "program": "The DFT code and BoltzTraP2 26.3.1", "known_error": "In our tests on 28 metals, its plasma frequencies missed the measured ones by 13% in the median and were mostly too high, most of all in the magnets Fe and FeSn, at 1.7 and 2.6 times the measured."}, "notes": ["BoltzTraP2 interpolated the bands from 1470 irreducible k-points. The sums over the Fermi surface are at 300 K, without spin–orbit coupling. The plasma frequency is Drude's, unscreened. All electrons are taken to have one mean free path λ, which isn't calculated. Correlations that make electrons heavier are left out."], "structure": {"cell": {"a": 3.411, "c": 7.206}, "sites": [["La", "1a", 0, 0, 0], ["Sc", "1b", 0, 0, 0.5], ["Pd", "2h", 0.5, 0.5, 0.294]], "relaxed_in": "r²SCAN", "starting_structure": "a calculated one from the Alexandria database"}, "values": {"plasma_frequency_eV": 5.27, "rms_fermi_velocity_1e5_m_per_s": 4.93, "resistivity_times_mean_free_path_1e-16_ohm_m2": 9.16, "lowest_plasma_frequency_eV": 4.68, "highest_plasma_frequency_eV": 5.55, "resistivity_times_mean_free_path_along_best_axis_1e-16_ohm_m2": 8.39, "resistivity_times_mean_free_path_along_worst_axis_1e-16_ohm_m2": 11.2}, "ground_state": {"method": "r²SCAN", "program": "dft", "energy_above_hull_meV_per_atom": 72, "magnetic_order": "none"}, "notes_on_the_results": {"notes": ["The plasma frequency is 5.55 eV in the ab plane and 4.68 along c, with a root mean square of 5.27. On their own k-mesh, these sums have 0.92 states per eV and atom at the Fermi level.", "The resistivity times λ is 8.39 × 10⁻¹⁶ Ω m² in the ab plane and 11.2 along c, with a harmonic mean of 9.16."]}, "run_times": {"this_property": ["r²SCAN single point with band energies, 6 runs (4 atoms, 512 k-points): from 8 s (bands at 105 k-points) to 17 s (bands at 320 k-points) on 4 vCPUs (AMD EPYC), summing to 82 s.", "r²SCAN single point with band energies (4 atoms, 512 k-points, bands at 1,470 k-points): 10 s on 16 vCPUs (AMD EPYC).", "BoltzTraP2, band interpolation and Boltzmann transport, 4 runs (4 atoms, 4 bands): from 8 s (105 irreducible k-points) to 19 s (1,470 irreducible k-points) on 4 vCPUs, summing to 50 s.", "Together these used 11 vCPU-minutes."]}}